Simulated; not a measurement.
{"formula": "CdAl4Sb4S", "space_group": "R3m", "property": "point defect", "of": {"defect": "Sb on S's site"}, "method": {"name": "r²SCAN+rVV10 supercell at one k-point, searched from several starting structures in PBEsol, corrected for its size, and set against HSE06's band edges", "program": "VASP 6.6.1, with our DFT code for the band edges and the permittivity, and pydefect 0.10.1 for the correction"}, "notes": ["Charges from +1 to −1 were calculated, in a supercell of 70 atoms whose images lie 11.4 Å apart. There, at one mean-value k-point, away from Γ, VASP relaxed nine defect structures with PBEsol, and then, with r²SCAN+rVV10, the best at each charge that the defect held. A relaxation stops, often at its first step in the second functional, once it is predicted to gain under 4 meV more in the first or 8 meV in the second, and that gain is counted. One that runs out of steps may have up to 50 meV left. The size correction (after Kumagai and Oba) uses a static permittivity of 11.3.", "Only the nearest neighbours are listed, so longer bonds may be left out.", "The remaining notes are on the crystal's structure and ground state.", "Without spin–orbit coupling, a narrow gap in r²SCAN+rVV10 of a compound of Sb, Te, Hg or Tl can be too wide as well as too narrow.", "With spin–orbit coupling a gap in r²SCAN+rVV10 is usually too narrow, so it needn't be nearer the real one than the gap without."], "structure": {"cell": {"a": 4.325, "c": 52.529}, "sites": [["Cd", "3a", 0, 0, 0], ["Al", "3a", 0, 0, 0.1961], ["Al", "3a", 0, 0, 0.3936], ["Al", "3a", 0, 0, 0.5973], ["Al", "3a", 0, 0, 0.7948], ["Sb", "3a", 0, 0, 0.1452], ["Sb", "3a", 0, 0, 0.5465], ["Sb", "3a", 0, 0, 0.744], ["Sb", "3a", 0, 0, 0.9475], ["S", "3a", 0, 0, 0.3504]], "relaxed_in": "r²SCAN+rVV10", "starting_structure": "a calculated one, made by putting other elements into a structure from the Materials Project or the Crystallography Open Database and relaxing it with the learned potential PET-OMat"}, "values": {"host_band_gap_eV": 1.34, "stable_charges": [0, -1], "transition_levels": [{"charges": "0/-1", "above_valence_band_eV": 0.05, "below_conduction_band_eV": 1.29, "kind": "shallow acceptor"}], "formation_energy_with_fermi_level_at_valence_band_top_eV": {"0": 0.77, "-1": 0.82}, "formation_energy_with_fermi_level_in_mid_gap_eV": 0.14, "growth_for_these_energies": {"favours_the_defect": "most", "chemical_potentials_from_elements_at_0_K_eV": {"Sb": -0.16, "S": -1.89}, "in_equilibrium_with": ["the phases into which the crystal would decompose, in its place", "elemental Cd", "solid Al₂S₃ from the Materials Project", "solid AlSb from the Materials Project", "solid CdSb from the Materials Project"]}}, "ground_state": {"method": "r²SCAN+rVV10", "program": "our DFT code", "energy_above_hull_meV_per_atom": 16, "magnetic_order": "none"}, "notes_on_the_results": {"notes": ["Aligned by the mean electrostatic potential, HSE06's valence-band top lies 0.20 eV below r²SCAN+rVV10's, and its conduction-band bottom 0.18 eV above r²SCAN+rVV10's, whose gap is 0.97 eV with the supercell's settings. These values leave out spin–orbit coupling, which narrows the ground state's gap by 0.20 eV. Unless it is said below, a deep level stays put while those edges move, so its depth changes by that edge's shift.", "The level (0/−1) is shallow: no deeper state of its hole was found by a search that began in PBEsol, and a hydrogen-like model with a calculated band mass of 0.48 free-electron masses binds it by roughly 0.051 eV.", "At a charge of −1, it has 1 Al at 2.55 Å and 3 Cd at 2.74 Å, where S had 1 Al at 2.27 Å and 3 Cd at 2.65 Å.", "These energies put the crystal 16 meV per atom above its competing phases of other formulas, which is within the functional's error, so it is taken as level with them, which narrows the chemical potentials' range or fixes them.", "With the Fermi level less than 0.53 eV below the conduction-band bottom its energy is below zero, so it would form until it had pushed the Fermi level back. The supercell's shape and volume were held, and the strain around this Sb reaches its images, so the formation energies may be too high or too low."], "on_the_method": {"known_error": "This sort of defect wasn't checked systematically, but donors' levels deeper than 0.1 eV were 0.4 eV from measured ones on average, and anion vacancies' 0.6 eV; formation energies were 0.5 eV off for Schottky and Frenkel pairs, nearly all in halides, and a like calculation of neutral oxygen vacancies was 0.8 eV off."}}, "run_times": {"this_property": ["Our DFT code, r²SCAN single point, 2 runs (10 atoms): 10 s (49 k-points) and 15 s (169 k-points) on 4 vCPUs (AMD EPYC).", "Our DFT code, r²SCAN single point with band energies, 2 runs (10 atoms, 49 k-points): 8 s (bands at 3 k-points) and 13 s (bands at 28 k-points) on 4 vCPUs (AMD EPYC).", "Our DFT code, HSE06 single point (10 atoms, 64 k-points): 55 s on 16 vCPUs (Intel Xeon).", "Our DFT code, r²SCAN single point with band energies (10 atoms, 100 k-points, bands at 4 k-points): 16 s on 4 vCPUs (Intel Xeon Platinum 8124M).", "Our DFT code, r²SCAN DFPT Γ-point phonons, permittivity and Born charges with their ground state (10 atoms, 100 k-points, 200-point k-mesh for the density and further k-points of its own for the field's response): 5.7 min on 4 vCPUs (Intel Xeon 6975P-C).", "pydefect, finite-size charge corrections, 8 runs: 2 to 4 s each on 4 vCPUs, summing to 24 s.", "Its runs, timed or not, include those on the perfect crystal, and any on an element, but not those behind its hull of competing phases."]}}